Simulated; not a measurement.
{"formula": "AgAsOSe", "space_group": "P2_1", "property": "orbital make-up of the electronic states", "method": {"name": "r²SCAN, with Löwdin's projections of the states", "program": "our DFT code", "known_error": "In our tests on 61 crystals, our DFT code and VASP agreed within 0.05 eV on a centre and 1 point on a share nine times in ten, but another choice of orbitals often changes a share by 10 to 60% of itself, and typically moves a centre by 0.1 eV, or by 0.3 for an early metal's d and 0.7 for a metal's p."}, "notes": ["Our DFT code projects the states on free atoms' orbitals, made orthogonal by Löwdin's method, and our own script averages over energy, so counts and shares are approximate.", "A shell's centre is the mean energy of the middle 80% of its filled states, over all its element's atoms, and its marks are the means around their 10% and 90% points. Its count includes its share of the bonds, so a formally empty shell has one too.", "What a shell has below the lowest energy that is counted, as in the 2s bands of N, O and F, is left out, so its count can be short.", "Energies are from the valence-band top, and states are counted down to −12 eV, or −17 for As 4s. A shell may have gaps between its marks, so its centre is a mean and needn't be a level. Weight in a distant band can pull a mark far out, and the centre too.", "The shares of the highest filled and the lowest empty state are means over any states that are degenerate with them. Those within 0.3 eV can differ, since a flatter band nearby can outweigh that state.", "The rest of the states lies in shells that aren't named, such as most elements' outer s, or in no orbital, as between the atoms. At the lowest empty state it is so large that the named shells are a poor description. Most metals' empty p shells aren't projected on, so their neighbours' counts and shares take in part of that weight.", "These states are calculated without spin–orbit coupling, which would split Se 4p.", "The remaining notes are on the crystal's structure and ground state.", "r²SCAN puts Cu's and Ag's filled d levels too high, so such a compound's gap is typically 0.6 to 1.1 eV too narrow, and can close."], "caution": "The crystal's structure or ground state is in some doubt; see the notes after the results.", "values": {"filled_shells": {"Ag 4d": {"electrons_per_atom": 9.8, "centre_eV": -3.56, "lower_mark_eV": -4.6, "upper_mark_eV": -2.1}, "As 4s": {"electrons_per_atom": 1.5, "centre_eV": -9.14, "lower_mark_eV": -13.8, "upper_mark_eV": -2.2}, "As 4p": {"electrons_per_atom": 1.9, "centre_eV": -4.46, "lower_mark_eV": -7.4, "upper_mark_eV": -1.5}, "O 2p": {"electrons_per_atom": 4.7, "centre_eV": -4.63, "lower_mark_eV": -8.3, "upper_mark_eV": -2.3}, "Se 4p": {"electrons_per_atom": 4.6, "centre_eV": -2.72, "lower_mark_eV": -5.4, "upper_mark_eV": -0.6}}, "shares_within_0.3_eV_of_the_valence_band_top_percent": {"Se 4p": 64, "Ag 4d": 25, "As 4p": 4, "O 2p": 2, "As 4s": 1, "the rest": 5}, "shares_within_0.3_eV_of_the_conduction_band_bottom_percent": {"As 4p": 39, "Se 4p": 19, "O 2p": 3, "Ag 4d": 2, "As 4s": 2, "the rest": 35}, "shares_of_the_highest_filled_state_percent": {"Se 4p": 65, "Ag 4d": 27, "As 4p": 2, "O 2p": 2, "As 4s": 1, "the rest": 3}, "shares_of_the_lowest_empty_state_percent": {"As 4p": 35, "Se 4p": 8, "O 2p": 4, "Ag 4d": 2, "the rest": 51}}, "structure": {"cell": {"a": 7.01, "b": 4.649, "c": 10.402, "beta": 85.66}, "sites": [["Ag", "2a", 0.0562, 0, 0.1519], ["Ag", "2a", 0.3672, 0.7095, 0.9792], ["As", "2a", 0.1462, 0.3317, 0.4536], ["As", "2a", 0.3756, 0.0815, 0.6857], ["O", "2a", 0.0808, 0.9606, 0.4734], ["O", "2a", 0.2772, 0.3701, 0.5947], ["Se", "2a", 0.1096, 0.9991, 0.8473], ["Se", "2a", 0.4339, 0.9205, 0.1997]], "relaxed_in": "r²SCAN", "starting_structure": "a calculated one from the Open Quantum Materials Database"}, "ground_state": {"method": "r²SCAN", "program": "our DFT code", "energy_above_hull_meV_per_atom": 60, "magnetic_order": "none"}, "notes_on_the_results": {"notes": ["The remaining notes are on the crystal's structure and ground state.", "The crystal's relaxation moved far from the starting structure."]}, "run_times": {"this_property": ["Our DFT code, r²SCAN single point with density of states (16 atoms, 72 k-points, 576-point k-mesh for the density of states): 90 s on 16 vCPUs (AMD EPYC)."]}}